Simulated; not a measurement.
{"formula": "KCuSe", "space_group": "Cmcm", "property": "orbital make-up of the electronic states", "method": {"name": "r²SCAN+rVV10, with Löwdin's projections of the states", "program": "our DFT code", "known_error": "In our tests on 61 crystals, our DFT code and VASP agreed within 0.05 eV on a centre and 1 point on a share nine times in ten, but another choice of orbitals often changes a share by 10 to 60% of itself, and typically moves a centre by 0.1 eV, or by 0.3 for an early metal's d and 0.7 for a metal's p."}, "notes": ["Our DFT code projects the states on free atoms' orbitals, made orthogonal by Löwdin's method, and our own script averages over energy, so counts and shares are approximate.", "A shell's centre is the mean energy of the middle 80% of its filled states, over all its element's atoms, and its marks are the means around their 10% and 90% points. Its count includes its share of the bonds, so a formally empty shell has one too.", "Energies are from the valence-band top, and states are counted down to −12 eV, or −17 for K 3p and Se 4p. A shell may have gaps between its marks, so its centre is a mean and needn't be a level. Weight in a distant band can pull a mark far out, and the centre too.", "The shares of the highest filled and the lowest empty state are means over any states that are degenerate with them. Those within 0.3 eV can differ, since a flatter band nearby can outweigh that state.", "These states are calculated without spin–orbit coupling, which would split Se 4p.", "The remaining notes are on the crystal's structure and ground state.", "r²SCAN+rVV10 puts Cu's and Ag's filled d levels too high, so such a compound's gap is typically 0.6 to 1.1 eV too narrow, and can close."], "caution": "Some of these results are doubtful; see the notes after them.", "values": {"filled_shells": {"K 3p": {"electrons_per_atom": 6.0, "centre_eV": -14.12, "lower_mark_eV": -14.2, "upper_mark_eV": -14.0}, "Cu 3d": {"electrons_per_atom": 9.7, "centre_eV": -2.24, "lower_mark_eV": -3.5, "upper_mark_eV": -1.2}, "Se 4p": {"electrons_per_atom": 5.1, "centre_eV": -2.55, "lower_mark_eV": -4.5, "upper_mark_eV": -0.8}}, "shares_within_0.3_eV_of_the_valence_band_top_percent": {"Cu 3d": 55, "Se 4p": 38, "the rest": 7}, "shares_within_0.3_eV_of_the_conduction_band_bottom_percent": {"Se 4p": 4, "Cu 3d": 1, "the rest": 95}, "shares_of_the_highest_filled_state_percent": {"Cu 3d": 57, "Se 4p": 38, "the rest": 5}, "shares_of_the_lowest_empty_state_percent": {"Se 4p": 1, "the rest": 99}}, "structure": {"cell": {"a": 4.802, "b": 14.674, "c": 4.915}, "sites": [["K", "4c", 0, 0.3531, 0.25], ["Cu", "4a", 0, 0, 0], ["Se", "4c", 0, 0.1299, 0.25]], "relaxed_in": "r²SCAN+rVV10", "starting_structure": "a calculated one from the Alexandria database"}, "ground_state": {"method": "r²SCAN+rVV10", "program": "our DFT code", "energy_above_hull_meV_per_atom": 29, "magnetic_order": "none"}, "notes_on_the_results": {"notes": ["The highest energy at which K 3p holds most of the states is −14.04 eV, and the next band begins 0.85 eV above that.", "The rest of the states lies in shells that aren't named, such as most elements' outer s, or in no orbital, as between the atoms. At the conduction-band bottom it is so large that the named shells are a poor description. Most metals' empty p shells aren't projected on, so their neighbours' counts and shares take in part of that weight.", "The remaining notes are on the crystal's structure and ground state.", "Another structure of this formula, a measured one (COD 7221372) in space group P6_3/mmc, lies 18 meV per atom below the crystal."]}, "run_times": {"this_property": ["Our DFT code, r²SCAN+rVV10 single point with density of states (6 atoms, 180 k-points, 1,584-point k-mesh for the density of states): 19 s on 16 vCPUs (Intel Xeon)."]}}